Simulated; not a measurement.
{"formula": "BaZrF6", "space_group": "Cmme", "property": "point defect", "of": {"defect": "Nb on Zr's site"}, "method": {"name": "r²SCAN supercell at one k-point, searched from several starting structures in PBEsol, corrected for its size, and set against HSE06's band edges", "program": "VASP 6.6.1, with our DFT code for the band edges and the permittivity, and pydefect 0.10.1 for the correction"}, "notes": ["Charges from +1 to −3 were calculated, in a supercell of 96 atoms whose images lie 10.9 Å apart. There, at one mean-value k-point, away from Γ, VASP relaxed 24 defect structures with PBEsol, and then, with r²SCAN, the best at each charge that the defect held. A relaxation stops, often at its first step in the second functional, once it is predicted to gain under 4 meV more in the first or 8 meV in the second, and that gain is counted. One that runs out of steps may have up to 50 meV left. The size correction (after Kumagai and Oba) uses a static permittivity of 8.8 to 13.8 by axis.", "Each charge's spin was chosen at a k-point that splits degenerate levels, and in PBEsol unless another came close there, so a higher one may be the true one. Only the nearest neighbours are listed, so longer bonds may be left out.", "The remaining notes are on the crystal's structure and ground state.", "A real form can lie above another if it is made at high pressure or temperature. DFT can also misrank two forms, as r²SCAN puts rutile above anatase, and hcp Co above bcc.", "The gap of a halide in r²SCAN is typically 25 to 35% too narrow, by our tests."], "caution": "Some of these results are doubtful; see the notes after them.", "values": {"stable_charges": null, "transition_levels": null}, "structure": {"cell": {"a": 7.626, "b": 11.514, "c": 5.464}, "sites": [["Ba", "4g", 0, 0.25, 0.4377], ["Zr", "4a", 0.25, 0, 0], ["F", "8m", 0, 0.0658, 0.1586], ["F", "16o", 0.1924, 0.1265, 0.7518]], "relaxed_in": "r²SCAN", "starting_structure": "a measured one from the Crystallography Open Database"}, "ground_state": {"method": "r²SCAN", "program": "our DFT code", "energy_above_hull_meV_per_atom": 9, "magnetic_order": "none"}, "notes_on_the_results": {"notes": ["The band edges are HSE06's, by our DFT code, 8.7 eV apart. Aligned by the mean electrostatic potential, HSE06's valence-band top lies 1.04 eV below r²SCAN's, and its conduction-band bottom 0.49 eV above r²SCAN's, whose gap is 7.18 eV with the supercell's settings. Unless it is said below, a deep level stays put while those edges move, so its depth changes by that edge's shift.", "The defect's levels aren't settled, since at a charge of −3 a run didn't finish or didn't settle.", "The study goes on without counting those runs of the defect, so none of the numbers below is settled. As the Fermi level rises through the gap, the defect's charge goes from +1 to 0, then −1. (+1/0) lies 5.48 eV above the valence-band top and 3.24 eV below the conduction-band bottom. (0/−1) lies 6.90 eV above the valence-band top and 1.82 eV below the conduction-band bottom. A missing state could only deepen the donor level.", "At a charge of +1, it has 8 F at 1.95 to 2.13 Å, where Zr had 8 F at 2.04 to 2.23 Å. At a charge of 0, with one unpaired electron and 93% of the atoms' spin on one Nb, it has 8 F at 2.05 to 2.18 Å, where Zr had 8 F at 2.04 to 2.23 Å. At a charge of −1, with two unpaired electrons and 94% of the atoms' spin on one Nb, it has 8 F at 2.15 to 2.31 Å, where Zr had 8 F at 2.04 to 2.23 Å.", "Formation energy, not settled: −0.10 eV with the Fermi level in mid-gap (−4.46 eV at the valence-band top and −0.79 eV at the conduction-band bottom), under the conditions of growth that favour the defect most, with chemical potentials, counted from the elements at 0 K, of −0.44 eV for Nb and −4.03 eV for Zr, in equilibrium with solid Ba₂ZrF₈ from the Materials Project, solid Nb₂F₅ from the Materials Project and solid BaNbF₇ (structure by analogy). Where the energy is below zero, the defect would form until it had moved the Fermi level.", "At a charge of 0 the defect can capture a hole from the valence-band top, which frees 5.48 eV. Its luminescence isn't settled, since its levels aren't, so these numbers are only for information. The atoms then move, by 3.1 amu^½ Å in mass-weighted distance, and give 1.46 eV to phonons, so the emission peaks at 4.01 eV. Of that relaxation, 0.55 eV is the correction for the cell's size, mostly for the ions' polarisation beyond it. The motion and its forces are only those within the cell. By the forces that set off that motion, the phonons' mean energy is 57 meV, and so the Huang–Rhys factor is 26. That makes the band 0.68 eV wide at half its height in the cold, and 0.76 eV at 300 K. The two states' parabolas cross 2.7 eV up, which is the classical barrier to capture without light. Any error in HSE06's gap passes into these energies.", "At a charge of −3 at least one starting structure didn't settle, or rearranged the whole cell, and is left out. Where Nb has a partly filled d or f shell, its levels are less sure, since r²SCAN misplaces such a shell.", "The remaining notes are on the crystal's structure and ground state.", "The crystal lies 9 meV per atom above another structure of this formula, a measured one (COD 2106543) in space group P2_1/c."], "on_the_method": {"known_error": "Twenty donors' levels were 0.15 eV from measured ones on average, but the seven deeper than 0.1 eV were 0.4 off and the worst 1.4; formation energies were 0.5 eV off for Schottky and Frenkel pairs, nearly all in halides, and a like calculation of neutral oxygen vacancies was 0.8 eV off."}}, "run_times": {"this_property": ["Our DFT code, r²SCAN single point (16 atoms, 48 k-points): 11 s on 4 vCPUs (AMD EPYC).", "Our DFT code, HSE06 single point with band energies (16 atoms, 36 k-points, bands at 3 k-points): 67 s on 16 vCPUs (AMD EPYC).", "Our DFT code, r²SCAN single point with band energies (16 atoms, 90 k-points, bands at 4 k-points): 16 s on 4 vCPUs (AMD EPYC).", "Our DFT code, r²SCAN DFPT Γ-point phonons, permittivity and Born charges with their ground state (16 atoms, 48 k-points, further k-points of its own for the field's response): 29 s on 16 vCPUs (AMD EPYC).", "pydefect, finite-size charge corrections, 26 runs: 2 to 3 s each on 4 vCPUs, summing to 60 s.", "Its runs, timed or not, include those on the perfect crystal, and any on an element, but not those behind its hull of competing phases."]}}